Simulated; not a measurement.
{"formula": "ZrP2S6", "space_group": "Fdd2", "property": "Raman spectrum", "method": {"name": "harmonic modes at Γ, from force constants by displacements in r²SCAN+rVV10, and Born charges and Raman tensors by perturbation theory in r²SCAN, with Placzek's formula for a powder's areas at 532 nm and 300 K, off resonance", "program": "The DFT code, with our own scripts for the modes, their symmetries and their areas", "known_error": "In our tests on 40 insulators, half of 110 measured Raman lines were met within 1.4%, and nine in ten within 7%; the line of largest area was the one that is measured strongest in 8 of 10 crystals (whose spectra we took from memory), and no efficiency was set against a measured one."}, "notes": ["Strongest means of largest area. Widths aren't calculated, and a narrow line may stand taller.", "Only a few kinds of bond are examined in naming a mode's motion, so it may also stretch others.", "Polar modes are given at their transverse frequencies, with only the Raman area that is scattered within about 15 cm⁻¹ of those. Their longitudinal and oblique waves scatter at other frequencies, and are left out of the lines, the total and the shares.", "Stability away from Γ wasn't calculated.", "The remaining notes are on the crystal's structure and ground state.", "The gap in r²SCAN+rVV10 is typically 20 to 30% too narrow, by our tests."], "caution": "Some of these results are doubtful; see the notes after them.", "structure": {"cell": {"a": 7.651, "b": 11.427, "c": 21.806}, "sites": [["Zr", "8a", 0, 0, 0], ["P", "16b", 0.1116, 0.062, 0.1613], ["S", "16b", 0.0148, 0.2229, 0.9844], ["S", "16b", 0.006, 0.224, 0.1696], ["S", "16b", 0.0116, 0.2762, 0.3316]], "relaxed_in": "r²SCAN+rVV10", "starting_structure": "a guess, made by putting other elements into another crystal's structure, and relaxing or resizing it with learned potentials"}, "values": {"lines_allowed_by_symmetry": 51, "strongest_line_cm-1": 389, "strongest_line_percent_of_area": 30, "strongest_line_efficiency_1e-9_per_cm_per_sr": 950, "total_efficiency_1e-9_per_cm_per_sr": 3200, "lines": [{"frequency_cm-1": 27, "symmetry": "B2", "area_percent_of_strongest": null, "kinetic_energy_and_motion": "S 68%, Zr 16%, P 16%"}, {"frequency_cm-1": 47, "symmetry": "B1", "area_percent_of_strongest": null, "kinetic_energy_and_motion": "S 56%, Zr 27%, P 17%"}, {"frequency_cm-1": 67, "symmetry": "B2", "area_percent_of_strongest": 2, "kinetic_energy_and_motion": "S 65%, Zr 26%"}, {"frequency_cm-1": 72, "symmetry": "B1", "area_percent_of_strongest": 5, "kinetic_energy_and_motion": "S 96%; turns P₂S₆ groups"}, {"frequency_cm-1": 79, "symmetry": "B1", "area_percent_of_strongest": "<1", "kinetic_energy_and_motion": "S 55%, Zr 30%, P 15%"}, {"frequency_cm-1": 84, "symmetry": "A2", "area_percent_of_strongest": 7, "kinetic_energy_and_motion": "S 91%; bends P₂S₆ groups"}, {"frequency_cm-1": 85, "symmetry": "A1", "area_percent_of_strongest": "<1", "kinetic_energy_and_motion": "S 94%"}, {"frequency_cm-1": 87, "symmetry": "B2", "area_percent_of_strongest": 13, "kinetic_energy_and_motion": "S 80%; bends P₂S₆ groups"}, {"frequency_cm-1": 123, "symmetry": "A2", "area_percent_of_strongest": 2, "kinetic_energy_and_motion": "S 75%, P 24%; shifts P₂S₆ groups"}, {"frequency_cm-1": 123, "symmetry": "B1", "area_percent_of_strongest": "<1", "kinetic_energy_and_motion": "S 59%, Zr 34%; bends P₂S₆ groups"}, {"frequency_cm-1": 128, "symmetry": "A2", "area_percent_of_strongest": 12, "kinetic_energy_and_motion": "S 80%, Zr 18%; bends P₂S₆ groups"}, {"frequency_cm-1": 129, "symmetry": "B2", "area_percent_of_strongest": 1, "kinetic_energy_and_motion": "S 48%, Zr 39%"}, {"frequency_cm-1": 132, "symmetry": "A1", "area_percent_of_strongest": 12, "kinetic_energy_and_motion": "S 97%; bends P₂S₆ groups"}, {"frequency_cm-1": 149, "symmetry": "B2", "area_percent_of_strongest": 3, "kinetic_energy_and_motion": "S 87%; bends P₂S₆ groups"}, {"frequency_cm-1": 150, "symmetry": "A2", "area_percent_of_strongest": 6, "kinetic_energy_and_motion": "S 55%, Zr 40%; bends P₂S₆ groups"}, {"frequency_cm-1": 156, "symmetry": "B1", "area_percent_of_strongest": 1, "kinetic_energy_and_motion": "S 76%; bends P₂S₆ groups"}, {"frequency_cm-1": 157, "symmetry": "A1", "area_percent_of_strongest": 5, "kinetic_energy_and_motion": "S 62%, Zr 35%"}, {"frequency_cm-1": 185, "symmetry": "A1", "area_percent_of_strongest": 11, "kinetic_energy_and_motion": "S 65%, P 30%; bends P₂S₆ groups"}, {"frequency_cm-1": 188, "symmetry": "A2", "area_percent_of_strongest": 4, "kinetic_energy_and_motion": "S 77%, P 22%; bends P₂S₆ groups"}, {"frequency_cm-1": 197, "symmetry": "A2", "area_percent_of_strongest": "<1", "kinetic_energy_and_motion": "S 81%, P 17%; bends P₂S₆ groups"}, {"frequency_cm-1": 210, "symmetry": "A1", "area_percent_of_strongest": 2, "kinetic_energy_and_motion": "S 75%, P 15%; bends P₂S₆ groups"}, {"frequency_cm-1": 213, "symmetry": "B2", "area_percent_of_strongest": "<1", "kinetic_energy_and_motion": "S 57%, P 31%; bends P₂S₆ groups"}, {"frequency_cm-1": 213, "symmetry": "B1", "area_percent_of_strongest": 11, "kinetic_energy_and_motion": "S 69%, P 26%; bends P₂S₆ groups"}, {"frequency_cm-1": 233, "symmetry": "B2", "area_percent_of_strongest": "<1", "kinetic_energy_and_motion": "S 64%, P 19%, Zr 17%"}, {"frequency_cm-1": 236, "symmetry": "B1", "area_percent_of_strongest": 2, "kinetic_energy_and_motion": "S 51%, Zr 30%, P 19%"}, {"frequency_cm-1": 253, "symmetry": "A1", "area_percent_of_strongest": 15, "kinetic_energy_and_motion": "S 91%; bends P₂S₆ groups"}, {"frequency_cm-1": 266, "symmetry": "B1", "area_percent_of_strongest": 5, "kinetic_energy_and_motion": "S 80%; bends P₂S₆ groups"}, {"frequency_cm-1": 277, "symmetry": "A2", "area_percent_of_strongest": "<1", "kinetic_energy_and_motion": "S 89%; bends P₂S₆ groups"}, {"frequency_cm-1": 278, "symmetry": "B2", "area_percent_of_strongest": 3, "kinetic_energy_and_motion": "S 75%, Zr 22%; stretches Zr–S"}, {"frequency_cm-1": 284, "symmetry": "A1", "area_percent_of_strongest": 25, "kinetic_energy_and_motion": "S 83%; bends P₂S₆ groups"}, {"frequency_cm-1": 291, "symmetry": "B2", "area_percent_of_strongest": 15, "kinetic_energy_and_motion": "S 70%, P 27%; bends P₂S₆ groups"}, {"frequency_cm-1": 293, "symmetry": "B1", "area_percent_of_strongest": 6, "kinetic_energy_and_motion": "S 68%, P 27%; bends P₂S₆ groups"}, {"frequency_cm-1": 296, "symmetry": "A2", "area_percent_of_strongest": "<1", "kinetic_energy_and_motion": "S 95%; bends P₂S₆ groups"}, {"frequency_cm-1": 315, "symmetry": "B2", "area_percent_of_strongest": 7, "kinetic_energy_and_motion": "S 74%, Zr 17%; bends P₂S₆ groups"}, {"frequency_cm-1": 316, "symmetry": "B1", "area_percent_of_strongest": 6, "kinetic_energy_and_motion": "S 77%, Zr 15%; bends P₂S₆ groups"}, {"frequency_cm-1": 328, "symmetry": "A1", "area_percent_of_strongest": 15, "kinetic_energy_and_motion": "S 95%; bends P₂S₆ groups"}, {"frequency_cm-1": 332, "symmetry": "A2", "area_percent_of_strongest": 4, "kinetic_energy_and_motion": "S 74%, Zr 23%; bends P₂S₆ groups"}, {"frequency_cm-1": 389, "symmetry": "A1", "area_percent_of_strongest": 100, "kinetic_energy_and_motion": "S 81%, P 19%; stretches P–P"}, {"frequency_cm-1": 392, "symmetry": "A2", "area_percent_of_strongest": "<1", "kinetic_energy_and_motion": "S 84%, P 16%"}, {"frequency_cm-1": 447, "symmetry": "B1", "area_percent_of_strongest": 3, "kinetic_energy_and_motion": "S 80%, P 20%; stretches P–S symmetrically"}, {"frequency_cm-1": 448, "symmetry": "B2", "area_percent_of_strongest": 2, "kinetic_energy_and_motion": "S 77%, P 22%; stretches P–S symmetrically"}, {"frequency_cm-1": 553, "symmetry": "A1", "area_percent_of_strongest": 9, "kinetic_energy_and_motion": "P 72%, S 28%; stretches P–S"}, {"frequency_cm-1": 562, "symmetry": "A2", "area_percent_of_strongest": 9, "kinetic_energy_and_motion": "P 76%, S 24%; stretches P–S symmetrically"}, {"frequency_cm-1": 570, "symmetry": "B2", "area_percent_of_strongest": "<1", "kinetic_energy_and_motion": "P 62%, S 38%; stretches P–S antisymmetrically"}, {"frequency_cm-1": 570, "symmetry": "B1", "area_percent_of_strongest": "<1", "kinetic_energy_and_motion": "P 61%, S 37%; stretches P–S antisymmetrically"}, {"frequency_cm-1": 580, "symmetry": "A1", "area_percent_of_strongest": 2, "kinetic_energy_and_motion": "P 66%, S 32%; stretches P–S antisymmetrically"}, {"frequency_cm-1": 594, "symmetry": "A1", "area_percent_of_strongest": 1, "kinetic_energy_and_motion": "P 60%, S 40%; stretches P–S antisymmetrically"}, {"frequency_cm-1": 595, "symmetry": "A2", "area_percent_of_strongest": "<1", "kinetic_energy_and_motion": "P 62%, S 38%; stretches P–S antisymmetrically"}, {"frequency_cm-1": 600, "symmetry": "B1", "area_percent_of_strongest": "<1", "kinetic_energy_and_motion": "P 57%, S 41%; stretches P–S antisymmetrically"}, {"frequency_cm-1": 600, "symmetry": "B2", "area_percent_of_strongest": "<1", "kinetic_energy_and_motion": "P 58%, S 41%; stretches P–S antisymmetrically"}, {"frequency_cm-1": 619, "symmetry": "A2", "area_percent_of_strongest": 5, "kinetic_energy_and_motion": "P 62%, S 38%; stretches P–S antisymmetrically"}], "optical_modes_by_where_symmetry_allows_them": {"Raman": "13A2", "Raman and infrared": "12A1 + 13B1 + 13B2"}, "mean_electronic_permittivity": 4.95}, "ground_state": {"method": "r²SCAN+rVV10", "program": "dft", "energy_above_hull_meV_per_atom": 16, "magnetic_order": "none"}, "notes_on_the_results": {"notes": ["Its lines under 50 cm⁻¹ aren't counted among the strongest, in the shares or in the efficiencies. They lie close to the laser's own line, and their areas go nearly as the inverse square of an unsure frequency. As calculated, and in percent of the strongest line above 50 cm⁻¹, those areas are 4 at 27 and under 1 at 47 cm⁻¹.", "In the vibration at 389 cm⁻¹, with the largest move of an atom taken as 0.1 Å, the first-order changes of length include +0.05 to +0.08 Å for P–S (2.02 to 2.03 Å long), +0.16 Å for P–P (2.22 Å long) and −0.05 to +0.05 Å for Zr–S (2.57 to 2.58 Å long).", "For the three strongest lines above 50 cm⁻¹, the sites with at least 15% of the kinetic energy are: S2 (30%), S1 (26%), S3 (25%) and P (19%) in the A1 line at 389 cm⁻¹; S2 (71%) in the A1 line at 284 cm⁻¹; S1 (47%) and S3 (40%) in the A1 line at 253 cm⁻¹. An element's sites are numbered in the structure's order.", "With a least direct gap of only 2.39 eV in r²SCAN+rVV10, the Raman strengths are rough, and in our test a gap of 1.2 eV gave ZnO the wrong strongest line. They grow fast as a gap narrows, so any error in the gap shows in them, and a laser of 2.33 eV that is near the real gap, or above it, gives other strengths, by resonance.", "The remaining notes are on the crystal's structure and ground state.", "The crystal lies 16 meV per atom above another structure of this formula, one from the Materials Project in space group P4_2/m."]}, "run_times": {"this_property": ["r²SCAN+rVV10 finite-difference Γ-point phonons with their ground state (18 atoms, 32 k-points): 78 s on 16 vCPUs (AMD EPYC).", "r²SCAN DFPT permittivity and Born charges with their ground state (18 atoms, 32 k-points, further k-points of its own for the field's response): 24 s on 16 vCPUs (AMD EPYC).", "r²SCAN DFPT Raman tensors and χ⁽²⁾ with their ground state (18 atoms, 24 k-points, further k-points of its own for the field's response): 60 s on 16 vCPUs (AMD EPYC).", "Together these used 43 vCPU-minutes."]}}